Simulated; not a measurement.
{"formula": "Sb2TeSe2", "space_group": "R3m", "property": "Seebeck coefficient against doping and temperature", "of": {"carriers": "holes"}, "method": {"name": "Boltzmann equation at a constant relaxation time, on HSE06's bands with spin–orbit coupling, as our own script fitted them to its levels and r²SCAN's", "program": "The DFT code and BoltzTraP2 26.3.1", "known_error": "In our tests on 16 doped crystals with gaps under 1 eV in r²SCAN, it missed 66 measured coefficients by 20 μV/K in the median, and nine in ten by under 70. Our checks add no k-points between the lines that a note describes, so a value can occasionally be off by several times what they show, above all where many bands cross near an edge, as in a supercell."}, "notes": ["Each mass is that of one parabolic band with as many holes and the same conductivity or Seebeck coefficient. Those are of the holes alone, and count the undoped crystal's own among them.", "The values without an axis are for grains of all orientations side by side.", "While one sign of carrier conducts, the coefficient depends on how the relaxation time changes with energy, and not on its length. The second set of values has scattering in proportion to the density of states, which in doped crystals missed measurements by more, nearly always falling short, and sometimes had the wrong sign.", "The highest power factor is sought among the dopings of 10¹⁷ to 10²¹ per cm³ that give the coefficient the carriers' own sign, and leave the Fermi level within 0.5 eV of the gap.", "Doping only moves the Fermi level in the static crystal's bands, which is crude at 10²¹ per cm³. Phonon drag and polarons are left out, and whether the crystal can be so doped or so heated isn't calculated.", "The remaining notes are on the crystal's structure and ground state.", "The ground state's two gaps alone don't show whether spin–orbit coupling has inverted the bands.", "Without spin–orbit coupling, a narrow gap in r²SCAN+rVV10 of a compound of Sb, Te, Hg or Tl can be too wide as well as too narrow.", "With spin–orbit coupling a gap in r²SCAN+rVV10 is usually too narrow, unless the bands are inverted, so it needn't be nearer the real one than the gap without."], "caution": "Some of these results are doubtful; see the notes after them.", "structure": {"cell": {"a": 4.116, "c": 29.681}, "sites": [["Sb", "3a", 0, 0, 0], ["Sb", "3a", 0, 0, 0.2097], ["Te", "3a", 0, 0, 0.3928], ["Se", "3a", 0, 0, 0.6041], ["Se", "3a", 0, 0, 0.8258]], "relaxed_in": "r²SCAN+rVV10", "starting_structure": "a calculated one from the Materials Project"}, "values": {"net_doping_per_cm3": [1e+18, 1e+19, 1e+20, 1e+21], "seebeck_coefficient_microvolt_per_K": {"300 K": [321, 168, 138, 39], "600 K": [300, 352, 214, 79], "900 K": [78, 309, 270, 116]}, "seebeck_coefficient_with_scattering_by_density_of_states_microvolt_per_K": {"300 K": [260, 72, 0, 8], "600 K": [77, 170, 46, 21], "900 K": [-120, 36, 98, 34]}, "seebeck_coefficient_by_axis_microvolt_per_K": {"a": {"300 K": [324, 171, 135, 40], "600 K": [271, 351, 213, 81], "900 K": [37, 287, 269, 117]}, "c": {"300 K": [312, 161, 145, 37], "600 K": [389, 355, 218, 76], "900 K": [247, 376, 270, 112]}}, "conductivity_over_relaxation_time_1e18_per_ohm_m_s": {"300 K": [0.12, 1.1, 9.8, 72], "600 K": [0.16, 0.98, 8.9, 68], "900 K": [0.79, 1.1, 7.9, 61]}, "conductivity_over_relaxation_time_by_axis_1e18_per_ohm_m_s": {"a": {"300 K": [0.13, 1.2, 11, 79], "600 K": [0.19, 1.1, 9.8, 74], "900 K": [0.95, 1.3, 8.6, 68]}, "c": {"300 K": [0.1, 0.89, 7.7, 59], "600 K": [0.12, 0.78, 7.2, 55], "900 K": [0.47, 0.83, 6.3, 49]}}, "undoped_seebeck_coefficient_microvolt_per_K": {"300 K": -55, "600 K": 22, "900 K": 37}, "undoped_seebeck_coefficient_with_scattering_by_density_of_states_microvolt_per_K": {"300 K": -81, "600 K": -135, "900 K": -134}, "undoped_seebeck_coefficient_by_axis_microvolt_per_K": {"a": {"300 K": -105, "600 K": -19, "900 K": -3}, "c": {"300 K": 122, "600 K": 187, "900 K": 214}}, "undoped_conductivity_over_relaxation_time_1e18_per_ohm_m_s": {"300 K": 0.0023, "600 K": 0.13, "900 K": 0.79}, "undoped_conductivity_over_relaxation_time_by_axis_1e18_per_ohm_m_s": {"a": {"300 K": 0.0027, "600 K": 0.16, "900 K": 0.96}, "c": {"300 K": 0.0015, "600 K": 0.081, "900 K": 0.45}}, "undoped_carriers_of_each_sign_per_cm3": {"300 K": 8400000000000000.0, "600 K": 6.1e+17, "900 K": 4.3e+18}, "fermi_level_below_the_valence_band_top_eV": {"300 K": [-0.03, 0.05, 0.17, 0.35], "600 K": [-0.13, -0.02, 0.12, 0.34], "900 K": [-0.19, -0.12, 0.06, 0.31]}, "conductivity_mass_in_electron_masses": {"300 K": [0.23, 0.25, 0.29, 0.39], "600 K": [0.28, 0.29, 0.32, 0.42], "900 K": [0.34, 0.34, 0.36, 0.46]}, "seebeck_mass_in_electron_masses": {"300 K": [0.26, 0.34, 1.2, 1.3], "600 K": [0.72, 0.8, 1.2, 1.4], "900 K": [1.1, 1.1, 1.3, 1.4]}, "highest_power_factor_over_relaxation_time_1e10_W_per_m_K2_s": {"300 K": 23, "600 K": 54, "900 K": 87}, "doping_at_that_power_factor_per_cm3": {"300 K": 2e+20, "600 K": 3e+20, "900 K": 6e+20}, "seebeck_coefficient_at_that_power_factor_microvolt_per_K": {"300 K": 105, "600 K": 139, "900 K": 151}, "gap_of_these_bands_eV": 0.32}, "ground_state": {"method": "r²SCAN+rVV10", "program": "dft", "energy_above_hull_meV_per_atom": 9, "magnetic_order": "none"}, "notes_on_the_results": {"notes": ["The bands are r²SCAN's, corrected by a fit to HSE06's own levels at 39 k-points. Near the edges the fit misses a point that is left out of it by about 2 meV, on average.", "The bands have a gap of 0.32 eV, against a gap of 0.23 eV in r²SCAN with spin–orbit coupling.", "Within 0.3 eV of their top, the valence bands have maxima at a point near k = (0.01, 0.02, 0.02) (one valley, with one spin), at a point near k = (0.26, 0, 1.01) (6 valleys, with one spin, 0.14 eV lower) and at a point near k = (0.25, 0, 1.06) (6 valleys, with one spin, 0.18 eV lower). Here k is in the reciprocal axes of the conventional cell. Valleys with a barrier of under 15 meV between them count as one. Where the coupling parts the spins, a valley that is named for a point may lie beside it. Where two bands cross, the interpolation can make the crossing look like a valley.", "The sums count the calculated bands' states within 1.2 eV of the band edges, with BoltzTraP2's limit on the Fermi function's argument (fd._FD_XMAX) set to 60. For the second set, our script finds the mean squared velocity at each energy in bins of 0.005 meV, on up to eight randomly shifted k-meshes.", "BoltzTraP2 interpolated the bands from 1,549 k-points that symmetry leaves distinct, and misses further points near the edges by about 2 meV. The crystal's lattice planes lie up to 9.9 Å apart, so each k-point near a band edge was put on a line of 16 across the zone, at right angles to those planes. As a check, the sums were repeated with lines of half as many, and with a Fourier series that is smoother from one line to the next, each time with other random shifts. That changes the given tables of Seebeck coefficients and conductivities by 4% or less, with a coefficient's size taken as at least 86 μV/K and at most 500.", "The undoped crystal's own electrons and holes change the coefficient by 10 μV/K or more up to 10¹⁸ per cm³ at 600 K and up to 10¹⁹ at 900 K, and the second set's often at heavier doping and lower temperature too. Those values hang on the gap, and on giving electrons and holes the same relaxation time.", "The undoped values hang on the gap, and the coefficient above all on the assumption that electrons and holes have the same relaxation time. At 600 and 900 K the two sets disagree even in its sign, so the bands alone don't settle it. At 300 K they hold only for a perfect crystal, since a real one's defects can outnumber so few carriers.", "The remaining notes are on the crystal's structure and ground state.", "Learned potentials relaxed some other structures of this formula and put them higher, and DFT didn't calculate them, so one may still be lower."]}, "run_times": {"this_property": ["r²SCAN single point, 2 runs (5 atoms): 4 s (100 k-points) and 9 s (338 k-points) on 4 vCPUs (AMD EPYC).", "r²SCAN single point with band energies, 3 runs (5 atoms, 200 k-points): from 10 s (bands at 10 k-points) to 19 s (bands at 104 k-points) on 4 vCPUs, summing to 47 s.", "r²SCAN+SOC single point with band energies, 13 runs (5 atoms, 144 k-points): from 14 s (bands at 42 k-points) to 2.2 min (bands at 152 k-points) on 16 vCPUs, summing to 17 min.", "r²SCAN+SOC single point with band energies, 2 runs (5 atoms, 144 k-points): 21 s (bands at 8 k-points) and 27 s (bands at 19 k-points) on 4 vCPUs (AMD EPYC).", "Gaussian-process model of a hybrid's correction to the bands, 3 runs: 1 to 2 s each on 4 vCPUs (AMD EPYC), summing to 4 s.", "HSE06+SOC single point with band energies, 2 runs (5 atoms, 49 k-points, light settings): 3.4 min (bands at 13 k-points) and 14 min (bands at 18 k-points) on 16 vCPUs.", "BoltzTraP2, band interpolation and Boltzmann transport, 3 runs (5 atoms, 12 bands): from 63 s to 1.8 min (both of those: 1,549 irreducible k-points) on 4 vCPUs (Intel Xeon), summing to 4.1 min.", "BoltzTraP2, band interpolation and search for valleys (5 atoms, 12 bands, 338 irreducible k-points): 20 s on 4 vCPUs (Intel Xeon).", "Together these used 9.6 vCPU-hours."]}}